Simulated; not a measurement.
{"formula": "CaAlTeO6", "space_group": "P-31c", "property": "band gap", "method": {"name": "HSE06, without phonons or spin–orbit coupling", "program": "The DFT code, with its own PAW data", "known_error": "We have no test on such magnets, and in our tests on 44 magnetic insulators of 3d metals HSE06 missed the measured gap by 0.7 eV on average."}, "notes": ["HSE06 with spin–orbit coupling isn't set up here for magnets.", "Spin–orbit coupling, which is left out, may change this gap.", "The remaining notes are on the crystal's structure and ground state.", "Without a U, r²SCAN can turn an insulating oxide or halide with moments into a metal.", "r²SCAN can give a metal moments that are too large, or that the real one lacks, and can choose the wrong order."], "structure": {"cell": {"a": 5.073, "c": 9.941}, "sites": [["Ca", "2b", 0, 0, 0], ["Al", "2c", "1/3", "2/3", 0.25], ["Te", "2d", "2/3", "1/3", 0.25], ["O", "12i", 0.002, 0.369, 0.1454]], "relaxed_in": "r²SCAN", "starting_structure": "a calculated one from the Alexandria database"}, "values": {"band_gap_eV": 0.17, "gap_type": null, "least_direct_gap_eV": null, "band_gap_with_spin_orbit_eV": null, "sizes_of_the_largest_moments_within_atomic_spheres_μB": {"O": 0.38}}, "ground_state": {"method": "r²SCAN", "program": "dft", "energy_above_hull_meV_per_atom": 138, "band_gap_eV": 0.0, "band_gap_with_spin_orbit_eV": 0.0, "magnetic_order": "ferromagnetic"}, "notes_on_the_results": {"notes": ["By itself the majority spin has a gap of 5.50 eV, and the minority spin one of 0.17.", "The band edges were sought over the whole zone, but the least direct gap wasn't.", "HSE06's state is the lowest that the DFT code found in a search among other orbitals, spin states and valences, in the ground state's cell and magnetic order.", "It lies 3.8 meV per atom below the state that HSE06 reaches without a search, which has no gap.", "Atoms of O whose moments are alike in size in r²SCAN, at about 0.15 μB, have from 0.04 to 0.38 μB in it.", "Its electrons have less symmetry than the structure, which wasn't relaxed in that state.", "A distortion would probably widen the gap.", "The search can miss a lower state, and doesn't try orders of the charges or orbitals that need a larger cell.", "The gap is from a k-mesh of 75 points, and changes by under 1% on one of 196."]}, "run_times": {"this_property": ["HSE06 single point (18 atoms, 75 k-points, spin-polarised): 1.7 min on 16 vCPUs (Intel Xeon).", "HSE06 search for a lower state of the electrons (18 atoms, 75 k-points, spin-polarised): 30 min on 16 vCPUs (Intel Xeon).", "HSE06 single point with a search for the band edges (18 atoms, 75 k-points, spin-polarised): 2.4 min on 16 vCPUs (Intel Xeon).", "HSE06 single point with a search for the band edges, on a denser k-mesh (18 atoms, 196 k-points, spin-polarised): 8.0 min on 16 vCPUs (Intel Xeon).", "Together these used 11 vCPU-hours."]}}